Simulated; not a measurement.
{"material": "amorphous Si₉₁B₉ oxynitride with 38% N", "family": "silicate glasses and oxynitrides", "design": {"base": "Si", "second": "B", "second_percent": 9, "third": null, "third_percent": 0, "fourth": null, "fourth_percent": 0, "nitrogen": 38}, "nominal_atomic_percent": {"B": 3.41, "N": 23.62, "O": 38.54, "Si": 34.43}, "method": "One cell of this glass, which learned potentials quenched from the melt and DFT then relaxed. One cell's values scatter about the glass's. Springs kept the hot anions from pairing. So fast a quench leaves more disorder than a real glass has, and the composition may really crystallise or unmix. VASP then calculated the cells in r²SCAN+rVV10 at one k-point, without spin. A cell counts as relaxed if no force is over 0.15 eV/Å. A learned potential proposes how the ions follow a strain or a field, and directions in which it slides are pinned. That can leave one cell's modulus a fifth too high. The moduli are Voigt's averages, an upper bound. Neighbours are counted within 1.32 times the cation's usual distance to its three nearest anions, and their means are over the cations. The mean bond length averages each kind of bond's median. The formation energy is from the elements' crystals and molecules, whose runs had their own cutoff and k-meshes, with no correction. The electrons' responses are plain r²SCAN's. The spectrum is of independent electrons on a finer mesh, with the empty bands raised by HSE06's shift. Tauc's line is fitted where α is 30,000 to 200,000 per cm, and no gap is given where it ends well below the cells' lowest transitions. The index is at 633 nm, from ε∞ in a finite field, with that spectrum's dispersion.", "check_against_measurements": {"summary": "Against measurements on dense films and bulk glasses of oxides and oxynitrides, this method's mean error, and its root-mean-square error in a change, were: density 1% low and 5% (45 cases); Young's modulus 18% low and 21% (29 cases); index 1% high and 3% (34 cases); dielectric constant κ 3% low and 37% (76 cases); Tauc gap 13% low and 23% (31 cases, and 1 with no value). Over amorphous materials of all sorts, they were 1% high and 2% for 50 bond lengths, and 1% high and 13% for 53 coordination numbers. No formation energy or thermal conductivity was compared.", "properties": {"density": {"bar": "met", "least_change_taken_as_resolved": "12%"}, "Young's modulus": {"bar": "missed, with an error in a change of 21% (23% among films), against a bar of 11% and 64% for predicting no change", "least_change_taken_as_resolved": "26%"}, "refractive index": {"bar": "missed, with an error in a change of 4.1% among films, against a bar of 3.5% and 19% for predicting no change", "least_change_taken_as_resolved": "7%"}, "dielectric constant κ": {"bar": "missed, with an error in a change of 37% (45% among films), against a bar of 15% and 90% for predicting no change", "least_change_taken_as_resolved": "57%"}, "Tauc gap": {"bar": "missed, with an error in a change of 23%, against a bar of 9% and 39% for predicting no change", "least_change_taken_as_resolved": "26%"}, "mean bond length": {"bar": "missed, with an error in a change of 2.7% among films, against a bar of 2% and 22% for predicting no change", "least_change_taken_as_resolved": "4%"}, "mean coordination number": {"bar": "missed, with an error in a change of 13% (15% among films), against a bar of 10% and 69% for predicting no change", "least_change_taken_as_resolved": "17%"}}}, "caution": "Some of these results are doubtful; see the notes after them.", "atoms_in_the_cell": {"B": 3, "N": 23, "O": 38, "Si": 34}, "density_g_per_cm3": 2.274, "youngs_modulus_gpa": 98.576, "mean_coordination": 3.919, "mean_bond_length_angstrom": 1.66, "formation_energy_ev_per_atom": -2.079, "static_dielectric_constant": 4.51, "refractive_index": 1.604, "tauc_gap_ev": 5.708, "bulk_modulus_gpa": 64.497, "shear_modulus_gpa": 39.58, "electronic_dielectric_constant": 2.529, "hse06_gap_between_levels_at_gamma_ev": 3.982, "failures": [], "structure_from_the_learned_potential": {"cubic_cell_side_angstrom": 11.188, "positions_angstrom": {"B": [[0.521, 2.94, 4.269], [6.861, 1.038, 5.786], [0.727, 6.922, 9.357]], "N": [[6.372, 9.595, 7.5], [5.991, 4.916, 9.417], [6.161, 7.336, 9.16], [4.323, 2.858, 8.39], [5.984, 7.229, 0.666], [2.631, 6.355, 0.754], [5.71, 1.068, 6.695], [0.212, 2.662, 5.654], [7.962, 0.084, 6.106], [6.589, 9.643, 10.532], [4.859, 9.805, 1.836], [0.741, 4.365, 0.787], [4.908, 5.135, 2.562], [3.844, 8.952, 10.891], [3.231, 2.358, 5.878], [10.362, 4.55, 7.561], [9.532, 5.323, 1.943], [5.247, 0.453, 9.463], [2.008, 8.685, 1.434], [0.399, 6.57, 2.468], [6.769, 6.907, 3.484], [7.057, 5.075, 0.861], [7.666, 0.39, 8.796]], "O": [[9.336, 7.905, 3.04], [10.201, 10.528, 7.805], [10.623, 7.225, 9.163], [6.409, 0.696, 2.663], [8.325, 6.228, 10.152], [7.237, 4.713, 4.592], [7.943, 2.892, 2.132], [1.637, 2.288, 3.744], [2.74, 1.638, 10.202], [11.089, 3.874, 3.507], [7.357, 9.463, 2.676], [1.764, 3.624, 7.663], [5.532, 2.651, 1.112], [7.876, 8.597, 5.189], [9.992, 1.637, 7.737], [5.778, 3.629, 6.308], [1.59, 7.877, 9.828], [4.257, 5.6, 7.823], [9.43, 3.391, 0.153], [2.944, 6.988, 3.432], [2.824, 4.513, 4.215], [5.909, 10.21, 4.661], [8.57, 8.652, 9.195], [8.544, 3.097, 6.226], [2.409, 11.175, 0.822], [3.226, 4.449, 10.183], [0.292, 3.2, 9.631], [9.825, 7.749, 0.433], [1.198, 5.677, 9.118], [0.418, 1.725, 0.527], [3.12, 3.616, 1.344], [4.776, 6.067, 5.053], [0.644, 0.152, 9.731], [7.346, 1.043, 0.276], [1.383, 0.968, 7.408], [4.333, 2.573, 3.369], [6.66, 6.319, 6.616], [6.933, 1.942, 4.777]], "Si": [[7.166, 3.393, 5.464], [5.431, 8.817, 0.372], [1.516, 0.824, 10.963], [9.991, 6.996, 1.879], [10.076, 3.213, 6.715], [6.392, 6.066, 4.996], [11.166, 4.907, 2.246], [11.025, 3.17, 11.169], [7.859, 8.206, 3.571], [6.836, 0.107, 10.294], [3.252, 9.812, 1.136], [3.042, 2.894, 4.265], [4.109, 1.628, 9.451], [4.712, 2.495, 6.761], [6.945, 8.774, 9.017], [5.836, 6.121, 8.057], [9.322, 7.478, 10.061], [6.223, 6.111, 1.963], [6.133, 0.065, 7.989], [2.405, 4.721, 0.385], [8.458, 4.215, 1.23], [4.374, 4.498, 9.049], [7.011, 9.787, 5.864], [6.035, 10.352, 2.987], [0.518, 4.352, 8.459], [4.557, 3.537, 2.048], [6.851, 1.823, 1.614], [0.089, 0.497, 8.25], [8.865, 0.304, 7.588], [3.843, 5.707, 3.806], [1.657, 2.402, 6.628], [6.704, 6.095, 10.551], [1.945, 7.167, 2.164], [2.568, 7.85, 11.103]]}}, "structure_relaxed_by_dft": {"cubic_cell_side_angstrom": 11.187, "positions_angstrom": {"B": [[0.519, 2.933, 4.271], [6.855, 1.027, 5.776], [0.734, 6.923, 9.367]], "N": [[6.361, 9.595, 7.504], [5.981, 4.914, 9.413], [6.173, 7.326, 9.149], [4.324, 2.856, 8.389], [5.982, 7.229, 0.657], [2.622, 6.354, 0.746], [5.708, 1.07, 6.69], [0.221, 2.685, 5.662], [7.959, 0.074, 6.112], [6.589, 9.647, 10.527], [4.862, 9.799, 1.84], [0.732, 4.37, 0.783], [4.904, 5.126, 2.559], [3.852, 8.962, 10.89], [3.234, 2.366, 5.875], [10.358, 4.549, 7.588], [9.523, 5.325, 1.94], [5.268, 0.482, 9.472], [2.011, 8.687, 1.429], [0.396, 6.564, 2.46], [6.759, 6.909, 3.478], [7.05, 5.073, 0.855], [7.676, 0.385, 8.788]], "O": [[9.329, 7.9, 3.044], [10.215, 10.53, 7.8], [10.629, 7.236, 9.176], [6.406, 0.698, 2.658], [8.333, 6.228, 10.157], [7.232, 4.71, 4.573], [7.935, 2.892, 2.144], [1.633, 2.272, 3.747], [2.734, 1.64, 10.213], [11.072, 3.851, 3.491], [7.352, 9.462, 2.676], [1.77, 3.628, 7.678], [5.524, 2.644, 1.094], [7.872, 8.594, 5.188], [9.996, 1.642, 7.74], [5.791, 3.628, 6.303], [1.613, 7.876, 9.812], [4.248, 5.6, 7.809], [9.427, 3.383, 0.168], [2.945, 6.988, 3.418], [2.816, 4.504, 4.198], [5.908, 10.215, 4.667], [8.566, 8.656, 9.195], [8.561, 3.106, 6.208], [2.408, 11.18, 0.839], [3.227, 4.439, 10.175], [0.296, 3.185, 9.639], [9.815, 7.758, 0.439], [1.19, 5.665, 9.158], [0.409, 1.723, 0.545], [3.108, 3.613, 1.334], [4.769, 6.065, 5.046], [0.644, 0.159, 9.742], [7.359, 1.043, 0.28], [1.392, 0.972, 7.412], [4.33, 2.564, 3.357], [6.655, 6.32, 6.607], [6.944, 1.938, 4.771]], "Si": [[7.178, 3.39, 5.451], [5.439, 8.822, 0.366], [1.512, 0.829, 10.979], [9.988, 6.994, 1.881], [10.081, 3.221, 6.724], [6.388, 6.062, 4.987], [11.157, 4.901, 2.248], [11.02, 3.166, 11.175], [7.852, 8.205, 3.572], [6.852, 0.112, 10.289], [3.256, 9.815, 1.138], [3.04, 2.883, 4.258], [4.112, 1.641, 9.474], [4.717, 2.497, 6.759], [6.938, 8.775, 9.011], [5.833, 6.116, 8.049], [9.321, 7.486, 10.06], [6.212, 6.11, 1.955], [6.129, 0.074, 7.989], [2.395, 4.722, 0.373], [8.448, 4.212, 1.234], [4.366, 4.493, 9.035], [7.006, 9.778, 5.873], [6.032, 10.355, 2.992], [0.52, 4.347, 8.476], [4.548, 3.531, 2.036], [6.848, 1.825, 1.61], [0.101, 0.5, 8.254], [8.871, 0.3, 7.58], [3.835, 5.701, 3.8], [1.667, 2.41, 6.634], [6.707, 6.093, 10.545], [1.938, 7.173, 2.158], [2.579, 7.854, 11.097]]}}, "notes_on_the_results": {"known_limit": "Over the 6 cells of amorphous Si₉₁B₉ oxynitride with 38% N, 5 of the 20 B atoms have only two neighbours. The learned potential's fast quench often leaves such atoms, so boron's coordination here, and the properties that depend on it, needn't be a real glass's."}, "run_times": ["melt and quench on the learned potential PET-MAD-S 1.6 (with VASP's single points, to correct its pressure), 6 runs (98 to 100 atoms): 4,871 to 7,073 s each on 4 vCPUs (AMD EPYC).", "r²SCAN+rVV10 relaxation in VASP, 6 runs (98 to 100 atoms): 173 to 538 s each on 16 vCPUs (AMD EPYC, Intel Xeon).", "r²SCAN response to a field in VASP, 4 runs (98 to 100 atoms): 645 to 1,635 s each on 16 vCPUs (AMD EPYC, Intel Xeon).", "r²SCAN+rVV10 force constants in VASP, 4 runs (98 to 100 atoms): 393 to 530 s each on 16 vCPUs (AMD EPYC, Intel Xeon).", "r²SCAN+rVV10 elastic constants in VASP, 6 runs (98 to 100 atoms): 638 to 1,692 s each on 16 vCPUs (AMD EPYC, Intel Xeon).", "HSE06 levels in VASP, 4 runs (98 to 100 atoms): 102 to 399 s each on 16 vCPUs (AMD EPYC, Intel Xeon).", "r²SCAN optical spectrum in VASP, 4 runs (98 to 100 atoms): 294 to 815 s each on 16 vCPUs (AMD EPYC, Intel Xeon).", "r²SCAN response to a field in VASP (again, by damped steps, as the Born charges had missed their sum rule), 2 runs (98 to 100 atoms): 1,176 to 2,741 s each on 16 vCPUs (Intel Xeon)."]}